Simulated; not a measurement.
{"formula": "Pd8In2Se", "space_group": "P4/mmm", "property": "Raman spectrum", "method": {"name": "harmonic modes at Γ, from force constants by perturbation theory in r²SCAN", "program": "The DFT code, with our own scripts for the modes and their symmetries", "known_error": "In our tests on 8 metals, half of 23 measured Raman lines were met within 2.1%, but three were 13 to 15% off."}, "notes": ["The lines' areas aren't calculated.", "The k-points can move a metal's low modes far: in our tests a denser mesh raised one by half in one metal, and made a large imaginary one real in another."], "caution": "Some of these results are doubtful; see the notes after them.", "values": {"lines_allowed_by_symmetry": 8, "strongest_line_cm-1": null, "strongest_line_percent_of_area": null, "strongest_line_efficiency_1e-9_per_cm_per_sr": null, "total_efficiency_1e-9_per_cm_per_sr": null, "lines": [{"frequency_cm-1": 60, "symmetry": "Eg", "kinetic_energy_and_motion": "Pd 77%, In 23%"}, {"frequency_cm-1": 105, "symmetry": "A1g", "kinetic_energy_and_motion": "Pd 89%"}, {"frequency_cm-1": 111, "symmetry": "Eg", "kinetic_energy_and_motion": "Pd 68%, In 32%"}, {"frequency_cm-1": 121, "symmetry": "B1g", "kinetic_energy_and_motion": "Pd 100%"}, {"frequency_cm-1": 138, "symmetry": "A1g", "kinetic_energy_and_motion": "In 67%, Pd 33%"}, {"frequency_cm-1": 143, "symmetry": "Eg", "kinetic_energy_and_motion": "Pd 62%, In 38%"}, {"frequency_cm-1": 172, "symmetry": "A1g", "kinetic_energy_and_motion": "Pd 78%, In 22%"}, {"frequency_cm-1": 186, "symmetry": "Eg", "kinetic_energy_and_motion": "Pd 93%"}], "optical_modes_by_where_symmetry_allows_them": {"Raman": "3A1g + B1g + 4Eg", "infrared": "4A2u + 6Eu", "neither Raman nor infrared": "2B2u"}}, "structure": {"cell": {"a": 4.031, "c": 11.032}, "sites": [["Pd", "2e", 0, 0.5, 0.5], ["Pd", "2g", 0, 0, 0.3204], ["Pd", "4i", 0, 0.5, 0.1414], ["In", "2h", 0.5, 0.5, 0.3232], ["Se", "1a", 0, 0, 0]], "relaxed_in": "r²SCAN", "starting_structure": "a calculated one from the Materials Project"}, "ground_state": {"method": "r²SCAN", "program": "dft", "energy_above_hull_meV_per_atom": 0, "magnetic_order": "none"}, "notes_on_the_results": {"notes": ["In r²SCAN the crystal has no gap, so any laser would be in resonance.", "A separate calculation of its harmonic spectrum, by frozen waves, found no imaginary mode at its own wavevectors."]}, "run_times": {"this_property": ["r²SCAN DFPT Γ-point phonons with their ground state (11 atoms, 486 k-points): 28 min on 16 vCPUs (AMD EPYC)."]}}